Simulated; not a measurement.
{"formula": "Ni4ZnSn", "space_group": "C2/m", "property": "orbital make-up of the electronic states", "method": {"name": "r²SCAN, with Löwdin's projections of the states", "program": "our DFT code", "known_error": "In our tests on 61 crystals, our DFT code and VASP agreed within 0.05 eV on a centre and 1 point on a share nine times in ten, but another choice of orbitals often changes a share by 10 to 60% of itself, and typically moves a centre by 0.1 eV, or by 0.3 for an early metal's d and 0.7 for a metal's p."}, "notes": ["Our DFT code projects the states on free atoms' orbitals, made orthogonal by Löwdin's method, and our own script averages over energy, so counts and shares are approximate.", "A shell's centre is the mean energy of the middle 80% of its filled states, over all its element's atoms, and its marks are the means around their 10% and 90% points. Its count includes its share of the bonds, so a formally empty shell has one too.", "In our tests against measurement (in arXiv:1505.05245 and arXiv:2007.11150), r²SCAN put the d states of Zn and Cd 1.6 to 3.2 eV too high.", "Energies are from the Fermi level, and states are counted down to −12 eV, or −17 for Zn 3d, Sn 5s and Sn 5p. A shell may have gaps between its marks, so its centre is a mean and needn't be a level. Weight in a distant band can pull a mark far out, and the centre too.", "Densities of states are of both spins, and are converged to about 5%, except beside narrow peaks and in dips. Those at the Fermi level are averaged over about 0.1 eV, so beside a steep edge they take in its tail.", "The rest of the states lies in shells that aren't named, such as most elements' outer s, or in no orbital, as between the atoms. Most metals' empty p shells aren't projected on, so their neighbours' counts and shares take in part of that weight.", "These states are calculated without spin–orbit coupling, which would split Sn 5p."], "structure": {"cell": {"a": 8.24, "b": 3.512, "c": 5.416, "beta": 109.03}, "sites": [["Ni", "4i", 0.3293, 0, 0.1537], ["Ni", "4i", 0.3339, 0, 0.6804], ["Zn", "2a", 0, 0, 0], ["Sn", "2c", 0, 0, 0.5]], "relaxed_in": "r²SCAN", "starting_structure": "a calculated one from the Alexandria database"}, "values": {"filled_shells": {"Ni 3d": {"electrons_per_atom": 9.0, "centre_eV": -1.69, "lower_mark_eV": -3.3, "upper_mark_eV": -0.5}, "Zn 3d": {"electrons_per_atom": 9.9, "centre_eV": -7.54, "lower_mark_eV": -7.7, "upper_mark_eV": -7.0}, "Sn 5s": {"electrons_per_atom": 1.5, "centre_eV": -8.77, "lower_mark_eV": -10.8, "upper_mark_eV": -3.9}, "Sn 5p": {"electrons_per_atom": 3.2, "centre_eV": -4.55, "lower_mark_eV": -7.5, "upper_mark_eV": -1.7}}, "states_at_the_fermi_level_per_eV_per_atom": 0.62, "mean_states_per_eV_per_atom_in_ranges_from_the_fermi_level": {"−1.5 to 0 eV": 1.93, "−0.3 to 0 eV": 0.82, "0 to 0.3 eV": 0.51, "0 to 1.5 eV": 0.4}, "shares_at_the_fermi_level_percent": {"Ni 3d": 77, "Sn 5p": 8, "Sn 5s": 2, "the rest": 13}, "states_at_the_fermi_level_per_eV_per_atom_of_its_element": {"Ni 3d": 0.71, "Zn 3d": 0.017, "Sn 5s": 0.079, "Sn 5p": 0.28}}, "ground_state": {"method": "r²SCAN", "program": "our DFT code", "energy_above_hull_meV_per_atom": 104, "magnetic_order": "none"}, "notes_on_the_results": {"notes": ["Within 1.5 eV of the Fermi level the density of states, per eV and atom and averaged over about 0.1 eV, is highest (3.27) at −0.50 eV. It stays above half of that from −1.93 to −0.38 eV, which reaches beyond those 1.5 eV. Within 1.5 eV of the Fermi level it is lowest (0.28) at the upper end of that range."]}, "run_times": {"this_property": ["Our DFT code, r²SCAN single point with density of states (6 atoms, 847 k-points, 5,200-point k-mesh for the density of states): 51 s on 16 vCPUs (Intel Xeon)."]}}